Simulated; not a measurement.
{"film": "amorphous In–Ga–Zn oxide (In:Ga:Zn = 4:1:1)", "defect": "one H in an oxygen vacancy", "method": "Plane-wave PAW DFT in VASP 6.6.1, with the potentials In_d, Ga_d_GW, Zn, O and H, at 450 eV, in a periodic amorphous cell of about 72 metal atoms, made self-consistent at the one k-point (¼, ¼, ¼). Each run begins with a rough one in PBEsol, which in a charged cell gives a BRMIX warning, as it starts from neutral atoms. Every run is a single point at a structure that r²SCAN relaxed in our DFT code, in a cell that a learned potential had quenched. A defect's structure is a minimum from a search about one site. It needn't be the lowest there, nor its charge the stable one. The cell has one defect for about 100 O, and a uniform background cancels any charge. Its O are matched to the perfect film's by the least movement, which also names any vacant site, and a distance from the defect is from the nearest of that site and its H. r²SCAN and LAK are meta-GGAs, and HSE06 is a screened hybrid. A shift is a core electron's binding energy, as XPS sees it, less its element's mean in the perfect cell. An initial-state shift has no hole, and is that of the depth of r²SCAN's 1s level, for the metals too. A shift with the hole comes from the cost in total energy of taking an electron from one atom's O 1s, In 3d, Ga 2p or Zn 2p shell and out of the cell, while the valence electrons relax, without spin, and the atoms and the other core electrons are held. That cost less the 1s level's depth is set against its mean over eight O, or two atoms of that metal, drawn at random from the perfect cell, and the difference is added to the initial-state shift. A defect's cell is aligned with the perfect one on the levels of the half of the atoms that lie furthest from the defect. The atoms described are any hydroxyl's O, the nearest metal to any H on metal and, where electrons are trapped, the nearby metal or pair of metals whose spheres gain most s electrons in r²SCAN. Beside an H, those must also match the metals that hold the electrons in our DFT code. If that leaves no O or no metal, the most changed one is added, which is that within 4 Å whose 1s level the defect moves most, up or down. In, Ga and Zn count as bonded to O within 2.65, 2.35 and 2.5 Å, and to H within 2.45, 2.2 and 2.25, and H to O within 1.3.", "film's_making": "The film is modelled by 7 cubic, periodic and stoichiometric cells of 174 atoms, with no surface and no hydrogen of their own. A learned potential cooled each from a melt, at 10 K/ps from 1,900 to 700 K, at no pressure. 1 more of this film's cells was dropped for beginning to crystallise. r²SCAN relaxed the cells to zero pressure, though a cube keeps a shear stress of about 1 GPa, and aged them: it put a vacancy (neutral, and +2) or a proton at each O, or a hydride beside each metal atom, relaxed, undid that and relaxed again, and kept any form that was over 0.04 eV lower with no O–O or metal–metal bond. A wider search can still find lower ones. A sputtered or ALD film isn't made so, and its structure may differ.", "known_errors": "An initial-state shift can have the wrong sign beside a defect: in our first 450 or so defects, r²SCAN's hole added 0.4 to 1.0 eV at a hydroxyl, and took 0.3 to 1.0 eV from a metal with trapped electrons, 0.2 ± 0.1 from a hydride's metal and 0.1 ± 0.2 from an O beside a vacancy. Beside a charged defect that was alone, with no free carriers, the shifts would be roughly 0.2 eV higher for each positive charge and lower for each negative one, which can be 100% of them, and that isn't added. The few drawn atoms leave the zero of the shifts with a hole unsure by about 0.04 eV, or 8% of a shift of 0.5 eV. In five defects' cells, a cutoff of 600 eV or four k-points moved r²SCAN's shifts by at most 0.01 eV, or 2% of their mean size. Between gases, such shifts were within about 5% of those of PySCF with all electrons, though each metal had only two or three gases. No larger cell was tried, and no second code has repeated a film.", "lab_check": "Against hydroxyls' measured O 1s shifts in eight crystalline hydroxides and oxyhydroxides, r²SCAN's were 14% (0.16 eV) off on average, mostly too small, which passes our bar of 25%. LAK's and HSE06's were 12% off. In amorphous InGaZnO₄, ZnGa₂O₄ and ZnAl₂O₄, seven separations of O 1s from a metal's line, less the same in that metal's own oxide, were 92% (0.23 eV) off in r²SCAN, which misses that bar, though the sources themselves scatter by 0.1 to 0.3 eV. The shifts of metal–metal bonds in GaSe and InSe had the right sign and were 33% too small, but are too few for a test. No shift at a vacancy or a hydride was checked.", "series": "XPS shifts: single H atoms in oxygen vacancies in amorphous In–Ga–Zn oxide (In:Ga:Zn = 4:1:1)", "cell": {"name": "cell 2, site 167", "atoms_with_no_defect": "In48 Ga12 Zn12 O102", "side_Å": 13.23, "film's_density_g/cm³": 6.37}, "charge": "+1", "hydrogen_is": "H on metal", "metals_about_the_vacant_site_in_the_perfect_film": "In2Ga", "atoms_within_4_Å_of_the_defect_or_described_below,_by_their_numbers_in_this_cell,_xyz_in_Å": "the vacant site: -0.03 0.21 0.69; H 173: 0.00 0.00 0.00; In 29: 1.29 1.31 -0.29; In 5: -1.47 -1.21 -0.07; O 134: -2.54 0.40 1.05; O 125: 0.89 -2.32 1.02; O 88: -0.71 2.80 1.00; Ga 56: -1.95 1.93 1.95; O 105: 2.76 0.68 1.37; O 155: 0.15 2.26 -1.86; O 116: -0.30 -2.47 -1.57; O 94: 2.45 0.20 -1.71; O 152: -2.57 -0.03 -1.70; O 111: -1.93 -2.13 1.96; In 21: 2.61 -1.38 1.82; O 89: 0.92 2.11 3.21; In 33: 1.70 -2.98 -0.84; In 43: -1.49 1.46 -2.86; O 127: 1.68 -0.81 3.63; O 145: -1.81 1.29 3.62; O 117: 1.92 3.20 0.20; In 45: -0.29 -3.38 2.34; In 4: 0.88 3.84 2.04; In 39: -3.31 -0.68 2.77", "about_this_form": ["The film doesn't go back once this defect is undone, so its changes include a lasting rearrangement."], "atoms": [{"line": "O 1s of atom 88", "is": "the most changed O within 4 Å", "neighbours_(and_how_many_O_each_metal_has)": "Ga at 1.79 Å (4 O), In at 2.08 Å (5 O), In at 2.17 Å (6 O)", "from_the_defect_Å": 2.7, "in_the_perfect_film": "Ga at 1.84 Å (5 O), In at 2.06 Å (6 O), In at 2.17 Å (6 O)", "moved_from_there_Å": 0.53, "initial-state_shift_in_r²SCAN_eV": 0.2, "of_which_the_change_from_the_perfect_film_eV": 0.48, "shift_with_the_hole_eV": {"r²SCAN": 0.26, "LAK": 0.26, "HSE06": 0.26}}, {"line": "In 3d of atom 29", "is": "the nearest metal to an H on metal", "neighbours": "O at 2.05, 2.15, 2.17 and 2.30 Å; H at 1.86 Å; nearest metal Zn at 3.42 Å", "from_the_defect_Å": 1.86, "in_the_perfect_film": "O at 2.05, 2.07, 2.09, 2.21 and 2.31 Å; nearest metal Ga at 3.26 Å", "moved_from_there_Å": 0.14, "initial-state_shift_in_r²SCAN_eV": 0.15, "of_which_the_change_from_the_perfect_film_eV": 0.32, "shift_with_the_hole_eV": {"r²SCAN": -0.06, "LAK": -0.07, "HSE06": -0.04}}], "other_atoms_within_4_Å": {"columns": "the atom (and its neighbours), its distance from the defect in Å, its initial-state shift in r²SCAN, and the change in that from the perfect film, in eV", "rows": ["In 5 (5 O and 1 H, was 6 O) 1.90 0.78 0.42", "O 134 (In3Ga) 2.54 0.36 0.42", "O 125 (In3) 2.69 0.03 0.16", "Ga 56 (4 O, was 5 O) 2.87 0.30 0.47", "O 105 (In3Zn) 2.91 0.08 -0.03", "O 155 (In3, was In4) 2.93 -0.40 -0.13", "O 116 (In4) 2.94 0.75 0.06", "O 94 (In2Ga) 3.00 -0.11 -0.16", "O 152 (In3Ga, was In2Ga) 3.08 0.29 0.14", "O 111 (In4) 3.27 0.21 0.03", "In 21 (5 O) 3.29 -0.16 -0.01", "O 89 (In2Ga, was In2Ga2) 3.30 -0.53 -0.46", "In 33 (5 O) 3.53 0.32 0.03", "In 43 (6 O) 3.54 0.16 0.11", "O 127 (In2Ga) 3.56 -0.30 0.03", "O 145 (InGa2Zn) 3.60 0.17 0.29", "O 117 (In3) 3.61 -0.56 -0.08", "In 45 (5 O) 3.95 0.28 0.02", "In 4 (6 O) 3.98 -0.41 -0.04", "In 39 (6 O) 3.99 0.18 0.38"]}, "initial-state_shifts_in_r²SCAN_of_the_cell's_101_O": {"mean_change_from_the_perfect_film_of_the_13_within_4_Å_eV": 0.06, "greatest_eV": {"here": 1.01, "at_the_same_sites_in_the_perfect_film": 0.87}, "number_over_+0.8_eV": {"here": 1, "at_the_same_sites_in_the_perfect_film": 1}}, "rough_addition_to_the_shifts_beside_the_defect_if_it_were_alone,_with_no_background_or_free_carriers,_as_a_point_charge_in_the_film's_calculated_static_permittivity_eV": 0.18, "mean_seconds_for_one_hole_on_16_vCPUs,_with_the_last_two_starting_from_r²SCAN's_orbitals": {"the start in PBEsol": 318, "r²SCAN": 812, "LAK": 944, "HSE06": 3980}, "run_times": ["r²SCAN ground state, with core levels and field gradients, in VASP, 2 runs (174 atoms): 610 to 924 s each on 16 vCPUs (AMD EPYC).", "single points with a core hole in r²SCAN, then LAK, then HSE06, in VASP, 2 runs (174 atoms): 5,985 to 6,128 s each on 16 vCPUs (AMD EPYC, Intel Xeon).", "LAK ground state, with core levels and field gradients, in VASP (174 atoms): 961 s on 16 vCPUs (AMD EPYC).", "HSE06 ground state, with core levels and field gradients, in VASP (174 atoms): 3,560 s on 16 vCPUs (AMD EPYC)."]}